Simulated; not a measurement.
{"formula": "MgGeO3", "space_group": "Cmcm", "property": "orbital make-up of the electronic states", "method": {"name": "r²SCAN, with Löwdin's projections of the states", "program": "our DFT code", "known_error": "In our tests on 61 crystals, our DFT code and VASP agreed within 0.05 eV on a centre and 1 point on a share nine times in ten, but another choice of orbitals often changes a share by 10 to 60% of itself, and typically moves a centre by 0.1 eV, or by 0.3 for an early metal's d and 0.7 for a metal's p."}, "notes": ["Our DFT code projects the states on free atoms' orbitals, made orthogonal by Löwdin's method, and our own script averages over energy, so counts and shares are approximate.", "A shell's centre is the mean energy of the middle 80% of its filled states, over all its element's atoms, and its marks are the means around their 10% and 90% points. Its count includes its share of the bonds, so a formally empty shell has one too.", "What a shell has below the lowest energy that is counted, as in the 2s bands of N, O and F, is left out, so its count can be short.", "Energies are from the valence-band top, and states are counted down to −12 eV, or −17 for Ge 4s. A shell may have gaps between its marks, so its centre is a mean and needn't be a level. Weight in a distant band can pull a mark far out, and the centre too.", "The shares of the highest filled and the lowest empty state are means over any states that are degenerate with them. Those within 0.3 eV can differ, since a flatter band nearby can outweigh that state.", "The remaining notes are on the crystal's structure and ground state.", "The gap in r²SCAN is typically 20 to 30% too narrow, by our tests."], "caution": "Some of these results are doubtful; see the notes after them.", "values": {"filled_shells": {"Ge 4s": {"electrons_per_atom": 0.6, "centre_eV": -7.63, "lower_mark_eV": -8.8, "upper_mark_eV": -5.5}, "Ge 4p": {"electrons_per_atom": 0.9, "centre_eV": -4.61, "lower_mark_eV": -6.3, "upper_mark_eV": -2.6}, "O 2p": {"electrons_per_atom": 5.2, "centre_eV": -2.61, "lower_mark_eV": -6.1, "upper_mark_eV": -0.5}}, "shares_within_0.3_eV_of_the_valence_band_top_percent": {"O 2p": 98, "the rest": 1}, "shares_within_0.3_eV_of_the_conduction_band_bottom_percent": {"Ge 4s": 32, "O 2p": 13, "the rest": 55}, "shares_of_the_highest_filled_state_percent": {"O 2p": 98, "the rest": 1}, "shares_of_the_lowest_empty_state_percent": {"Ge 4s": 32, "O 2p": 9, "the rest": 58}}, "structure": {"cell": {"a": 2.809, "b": 9.342, "c": 6.931}, "sites": [["Mg", "4c", 0, 0.26, 0.25], ["Ge", "4a", 0, 0, 0], ["O", "4c", 0, 0.9169, 0.25], ["O", "8f", 0, 0.3691, 0.5599]], "relaxed_in": "r²SCAN", "starting_structure": "a calculated one from the Materials Project"}, "ground_state": {"method": "r²SCAN", "program": "our DFT code", "energy_above_hull_meV_per_atom": 140, "magnetic_order": "none"}, "notes_on_the_results": {"notes": ["The rest of the states lies in shells that aren't named, such as most elements' outer s, or in no orbital, as between the atoms. At the conduction-band bottom it is so large that the named shells are a poor description. Most metals' empty p shells aren't projected on, so their neighbours' counts and shares take in part of that weight.", "The remaining notes are on the crystal's structure and ground state.", "The crystal lies 140 meV per atom above another structure of this formula, a measured one (COD 9000963) in space group C2/c."]}, "run_times": {"this_property": ["Our DFT code, r²SCAN single point with density of states (10 atoms, 324 k-points, 3,528-point k-mesh for the density of states): 11 s on 16 vCPUs (AMD EPYC)."]}}